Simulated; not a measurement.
{"formula": "KTiF4", "space_group": "Pnma", "property": "effective masses", "method": {"name": "r²SCAN+U without spin–orbit coupling or phonons, as the bare bands' conductivity masses, averaged over each edge's carriers at 300 K", "program": "The DFT code and BoltzTraP2 26.3.1"}, "notes": ["A carrier's mass is the harmonic mean over directions.", "The distance to the next band is the least at one k-point, among the states within 0.1 eV of the edge.", "The moments are held in their order, which a real crystal may have lost at 300 K. Another order, even of nearly the same energy, can halve or double a heavy mass.", "Values are capped at 50 mₑ. A heavier mass is only rough, and the interpolation's noise can make it far too light.", "These masses can depend strongly on the U, and with the same U two codes differed by a quarter in one of our tests. Real carriers in such a crystal may hop as small polarons, which are left out.", "The remaining notes are on the crystal's structure and ground state.", "In our tests on five chlorides and bromides, the gap in r²SCAN with a U was up to 1.5 eV too narrow. We have tested no fluoride, whose gap may be several eV too narrow.", "r²SCAN+U can choose the wrong magnetic order, or give one to a crystal that really has none.", "A U can give moments to a compound with one d electron that really has none, as it does the metal SrVO₃, and VO₂, whose ions really pair."], "caution": "Some of these results are doubtful; see the notes after them.", "values": {"electron_mass_mₑ": 29, "electron_masses_by_direction_mₑ": {"along c": 15, "along b": 32, "along a": "over 50"}, "electron_density_of_states_mass_mₑ": 33, "effective_density_of_conduction_states_at_300_K_per_cm3": 4.7e+21, "conduction_bottom_at": "Γ", "distance_to_the_next_conduction_band_of_its_spin_eV": 0.0, "hole_mass_mₑ": 28, "hole_masses_by_direction_mₑ": {"along c": 17, "along b": 20, "along a": "over 50"}, "hole_density_of_states_mass_mₑ": 29, "effective_density_of_valence_states_at_300_K_per_cm3": 4e+21, "valence_top_at": "Γ", "distance_to_the_next_valence_band_of_its_spin_eV": 0.0}, "structure": {"cell": {"a": 12.112, "b": 7.733, "c": 7.941}, "sites": [["K", "4c", 0.0102, 0.25, 0.1227], ["K", "4c", 0.0317, 0.25, 0.625], ["Ti", "8d", 0.2463, 0.5012, 0.3733], ["F", "4c", 0.2854, 0.25, 0.3259], ["F", "4c", 0.2965, 0.25, 0.9203], ["F", "8d", 0.0929, 0.0491, 0.3602], ["F", "8d", 0.1008, 0.0526, 0.8886], ["F", "8d", 0.2434, 0.0541, 0.6233]], "relaxed_in": "r²SCAN+U (U = 1.4 eV on Ti)", "starting_structure": "a calculated one from the Materials Project"}, "ground_state": {"method": "r²SCAN+U", "program": "dft", "energy_above_hull_meV_per_atom": 0, "magnetic_order": "antiferromagnetic"}, "notes_on_the_results": {"notes": ["Electrons, whose edge lies at Γ: 14.9 mₑ along c, 32.1 along b and 240 along a, with a harmonic mean of 29.3. Their density-of-states mass, with all bands and valleys, is 32.5 mₑ. Two bands of one spin meet at the edge, to within 5 meV.", "Holes, whose edge lies at Γ: 17.1 mₑ along c, 20.2 along b and over 3000 along a, with a harmonic mean of 27.6. Their density-of-states mass, with all bands and valleys, is 29.2 mₑ. Two bands of one spin meet at the edge, to within 5 meV.", "The remaining notes are on the crystal's structure and ground state.", "In rougher runs, whose k-points may differ, another magnetic order lies only 1.8 meV per Ti above the one that is given, and has a gap in r²SCAN+U that is about 0.3 eV narrower."], "on_the_method": {"known_error": "We have no test on magnets or on bands as narrow as its electrons' and holes', whose masses depend strongly on the functional and the U, and whose real carriers often hop as small polarons."}}, "run_times": {"this_property": ["r²SCAN+U single point with band energies, 6 runs (48 atoms, 75 k-points, spin-polarised): from 62 s (bands at 2 k-points) to 9.3 min (bands at 320 k-points) on 16 vCPUs (AMD EPYC), summing to 26 min.", "BoltzTraP2, band interpolation and Boltzmann transport (48 atoms, 24 bands, 153 irreducible k-points): 5 s on 4 vCPUs (AMD EPYC).", "Together these used 7.1 vCPU-hours."]}}